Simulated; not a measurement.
{"formula": "LaNi2Zn", "space_group": "Pmmn", "property": "relaxed structure and formation energy", "method": {"name": "r²SCAN", "program": "dft", "known_error": "On alloys and other crystals with few anions or none in our tests, it missed measured formation enthalpies by 0.05 eV per atom and volumes by 1.5% on average. Its competing phases and elements may have used any of our builds. Put on one zero, their energies agreed within 0.13 meV per atom in nine of ten, but about one magnetic run in fifty ended in another state."}, "notes": ["A learned potential took the relaxation's first steps, and DFT finished it. No distortion of lower symmetry was looked for, except any that an order of spins or orbitals brings, so the crystal may be unstable against one.", "The hull is built from a list of measured and predicted phases of these elements, in the same method. Most of those were relaxed by a learned potential and then loosely by DFT, which in a few left the potential's cell as it was.", "In our tests the cohesive energies of 22 transition metals missed by 0.4 eV per atom on average, and a compound carries its elements' errors in proportion.", "The states at the Fermi level are averaged over about 0.1 eV.", "The formation energy is relative to double hcp La, ferromagnetic fcc Ni and hcp Zn."], "caution": "Some of these results are doubtful; see the notes after them.", "structure": {"origin_choice": 2, "cell": {"a": 4.176, "b": 6.556, "c": 5.255}, "sites": [["La", "2a", 0.25, 0.25, 0.1408], ["Ni", "4e", 0.25, 0.0598, 0.6179], ["Zn", "2b", 0.25, 0.75, 0.3578]], "relaxed_in": "r²SCAN", "before_relaxation": {"source": "a calculated one from the Alexandria database", "space_group": "Pmmn", "origin_choice": 2, "cell": {"a": 4.224, "b": 6.563, "c": 5.29}, "sites": [["La", "2a", 0.25, 0.25, 0.1457], ["Ni", "4e", 0.25, 0.0572, 0.6239], ["Zn", "2b", 0.25, 0.75, 0.3477]]}}, "values": {"formation_energy_eV_per_atom": -0.337, "energy_above_hull_meV_per_atom": 21, "cohesive_energy_eV_per_atom": 4.01, "band_gap_eV": 0.0, "states_at_fermi_level_per_eV_per_atom": 0.47, "unenhanced_sommerfeld_coefficient_mJ_per_K2_per_mol_of_atoms": 1.1, "density_g_per_cm3": 7.43, "volume_Å3_per_atom": 17.98, "magnetic_order": "none", "dimensions_of_bonding": 3, "is_polar": false, "nearest_neighbours_Å": {"Ni–Zn": 2.44, "La–Ni": 2.8}, "neighbours": {"La": "8 Ni (2 at 2.80, 2 at 3.02 and 4 at 3.18 Å) and 6 Zn (2 at 3.35, 2 at 3.36 and 2 at 3.47 Å)", "Ni": "3 Zn (2 at 2.44 and 1 at 2.45 Å), 3 Ni (1 at 2.49 and 2 at 2.55 Å) and 4 La (1 at 2.80, 1 at 3.02 and 2 at 3.18 Å)", "Zn": "6 Ni (4 at 2.44 and 2 at 2.45 Å) and 6 La (2 at 3.35, 2 at 3.36 and 2 at 3.47 Å) [distorted icosahedron]"}, "lowest_mixture_of_other_formulas": [{"formula": "LaNi3Zn2", "space_group": "P6/mmm", "share_of_atoms": 0.48, "formation_energy_eV_per_atom": -0.365, "structure_is_by_analogy": true}, {"formula": "La3Ni4Zn2", "space_group": "C2/m", "share_of_atoms": 0.405, "formation_energy_eV_per_atom": -0.342, "structure_is_from": "OQMD"}, {"formula": "La7Ni16", "space_group": "I-42m", "share_of_atoms": 0.115, "formation_energy_eV_per_atom": -0.278, "structure_is_from": "the Materials Project"}], "energy_above_that_mixture_meV_per_atom": 9}, "notes_on_the_results": {"notes": ["The crystal lies 21 meV per atom above another structure of this formula, one from OQMD in space group R-3m. That structure has a formation energy of −0.358 eV per atom and 18.0 Å³ per atom, and is listed with 4 atoms in its primitive cell. On its own mesh of k-points, that structure's gap is zero in r²SCAN.", "No lower state came from starting with parallel spins."]}, "run_times": {"relaxation_and_ground_state": ["The learned potential PET-OMat, first guess at the structure, which DFT may not use (8 atoms): 11 s on 4 vCPUs (AMD EPYC).", "r²SCAN single point, 5 runs (8 atoms): from 12 s (72 k-points, spin-polarised) to 26 s (630 k-points) on 4 vCPUs (AMD EPYC), summing to 84 s.", "r²SCAN relaxation (8 atoms, 240 k-points, 5 steps): 13 s on 16 vCPUs (AMD EPYC).", "r²SCAN single point with band energies (8 atoms, 320 k-points, bands at 270 k-points): 10 s on 16 vCPUs (AMD EPYC).", "Together these used 12 vCPU-minutes."]}}